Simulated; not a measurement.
{"formula": "Cs2Sr2PuO6", "space_group": "C2/m", "property": "effective masses", "method": {"name": "r²SCAN without spin–orbit coupling or phonons, as the bare bands' conductivity masses, averaged over each edge's carriers at 300 K", "program": "The DFT code and BoltzTraP2 26.3.1"}, "notes": ["A carrier's mass is the harmonic mean over directions.", "The distance to the next band is the least at one k-point, among the states within 0.1 eV of the edge.", "The masses are averaged over magnetic domains.", "A density-of-states mass is that of one band with both spins which would hold as many carriers.", "The moments are held in their order, which a real crystal may have lost at 300 K. Another order, even of nearly the same energy, can halve or double a heavy mass.", "In reality an actinide's 5f bands are much changed by spin–orbit coupling and by correlation, which are left out, so the figures for any edge that is made of them are only a rough guide.", "Coordinates of k are in the reciprocal axes of the conventional cell.", "The remaining notes are on the crystal's structure and ground state.", "A partly filled 5f shell has several states in r²SCAN, and a calculation can end in one that is up to 0.1 eV per atom above the lowest, with another gap and another ranking of the magnetic orders.", "r²SCAN puts the filled 5f levels of plutonium too high and the empty ones too low, so the real gap may be much wider than r²SCAN's, as it was by 1.5 to 2 eV in our tests of three dioxides.", "r²SCAN can choose the wrong magnetic order, or give one to a crystal that really has none."], "caution": "Some of these results are doubtful; see the notes after them.", "structure": {"cell": {"a": 6.342, "b": 10.727, "c": 7.212, "beta": 106.9}, "sites": [["Cs", "4g", 0, 0.1701, 0], ["Sr", "4h", 0, 0.3367, 0.5], ["Pu", "2c", 0, 0, 0.5], ["O", "4i", 0.2206, 0, 0.3332], ["O", "8j", 0.1904, 0.1435, 0.6596]], "relaxed_in": "r²SCAN", "starting_structure": "a calculated one from the Alexandria database"}, "values": {"electron_mass_mₑ": 16, "electron_masses_by_direction_mₑ": {"along a": 11, "along b": 14, "normal to the ab plane": 39}, "electron_density_of_states_mass_mₑ": 6.4, "effective_density_of_conduction_states_at_300_K_per_cm3": 4.1e+20, "conduction_bottom_at": "Γ", "distance_to_the_next_conduction_band_of_its_spin_eV": 0.0, "distance_to_the_conduction_bottom_of_the_other_spin_eV": 0.66, "hole_mass_mₑ": 26, "hole_masses_by_direction_mₑ": {"along b": 17, "at 9° from the normal to the ab plane": 35, "at 9° from a": 39}, "hole_density_of_states_mass_mₑ": 11, "effective_density_of_valence_states_at_300_K_per_cm3": 9.3e+20, "valence_top_at": "near k = (0.29, 0.85, −0.36)", "distance_to_the_next_valence_band_of_its_spin_eV": 0.76, "distance_to_the_valence_top_of_the_other_spin_eV": 1.35}, "ground_state": {"method": "r²SCAN", "program": "dft", "energy_above_hull_meV_per_atom": 27, "magnetic_order": "ferromagnetic", "kind_of_order_is_decided_in_this_method": false}, "notes_on_the_results": {"notes": ["HSE06 puts the valence top at zone-boundary point k = (0, 1, 0), so the holes' masses may differ from these.", "The gap of these bands, 0.92 eV, is well under HSE06's, 2.67, so their edges may be other states than the real ones, or have other shapes.", "The remaining notes are on the crystal's structure and ground state.", "The ground state's moments on plutonium are the spins alone, without the orbital moments that spin–orbit coupling brings. The real moments on plutonium, and their order, may be quite different, or they may vanish.", "The magnetic order is undecided, since the lowest states are too close to rank with confidence.", "The gap depends on the order: in r²SCAN and on the same k-points, another state, with opposed spins and no net moment, has a gap that is 0.08 eV wider.", "A distortion to a lower symmetry shifts atoms by up to 0.01 Å, which is averaged out in the structure that is given."], "on_the_method": {"known_error": "We have no test on magnets or on bands as narrow as its electrons' and holes', whose masses depend strongly on the functional, and whose real carriers often hop as small polarons."}}, "run_times": {"this_property": ["r²SCAN single point with band energies, 5 runs (11 atoms, 180 k-points, spin-polarised): from 47 s (bands at 123 k-points) to 95 s (bands at 320 k-points) on 16 vCPUs (Intel Xeon), summing to 5.6 min.", "BoltzTraP2, band interpolation and Boltzmann transport (11 atoms, 3 bands, 184 irreducible k-points): 2 s on 4 vCPUs (AMD EPYC).", "Together these used 90 vCPU-minutes."]}}